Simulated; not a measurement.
{"material": "amorphous SiO₂/largely crystalline HfO₂ with an oxide layer of 75% Zr and 25% Gd", "family": "dipole layers between amorphous silica and largely crystalline hafnia", "design": {"dopant": "Gd", "codopant": "Zr", "share": 75}, "added_cations_1e14_per_cm2": {"Gd": 1.81, "Zr": 5.44}, "method": "Learned potentials made this structure. NEP89 quenched the two films, and PET-MAD relaxed them, and then, with every mass set to 25 u, melted the middle of the stack at 5000 K, held it at 3200 K for 4.5 ps, cooled it to 1400 K in 9 ps and then to 100 K, and relaxed it. r²SCAN in VASP at 420 eV (PAW, Γ point, dipole correction) then relaxed it for up to 12 steps, towards 0.12 eV/Å. Atoms tagged 0 stayed where the potentials put them, and those tagged 2 moved as one body. A threshold shift is the vacuum step of a blank, which is the same stack with a layer of HfO₂, less this stack's. The learned potential is poor for open 4f shells, so it melted Y in place of Gd, and only the DFT relaxation tells the two apart. There Gd is trivalent, with its 4f electrons held in the core, so their levels are left out of the gap. Our DFT code has no PAW file of Eu, Gd or Yb with 4f in the core, so VASP calculated these cells. The undoped ones are our DFT code's.", "check_against_measurements": "This method missed its check: for six elements, differences between mean shifts were 0.32 V off, where 0.25 was allowed and predicting no change gives 0.44. That supports a large change's direction, and not its size. The other quantities are unchecked. Measured with Gd alone, in other stacks: about −0.35 V from a cap of unknown dose, though +0.11 V without the gate's silicon overlayer (Caraveo-Frescas et al., Applied Physics Letters, 2012). No measured shift was compared for Zr.", "limits": "There is no silicon channel, gate metal or fixed charge, and the layer was put at the interface by hand. The potentials have no explicit long-range electrostatics. PET-MAD's energies favour large dipoles more than r²SCAN's do, so it probably exaggerates differences between layers. The slab's free faces can set its gap. The melt's height is fixed by an assumed volume for each oxide, which the added thickness mostly repeats.", "note": "This is one small glass. Its step scatters from glass to glass by 0.6 to 1.2 V, depending on the layer, so only the mean of many is a prediction. A state's shares are of its weight inside VASP's PAW spheres, and another division would give other shares.", "zero_of_the_shifts": "The blank only adds HfO₂ to HfO₂, which should shift nothing, yet its vacuum step lies 0.26 ± 0.05 V from that of the stack with no layer, for an unknown cause. So the zero of these shifts is unsure by about that much, and those from the blank were mostly more negative than the measured ones. This layer's mean shift is negative from the blank and positive from the stack with no layer, so the calculation doesn't show which way it moves a threshold.", "threshold_shift_of_all_cells_V": {"mean": -0.094, "standard_error": 0.072, "cells": 128, "mean_from_the_stack_with_no_layer": 0.171}, "r2SCAN": {"vacuum_step_hafnia_less_silica_eV": -1.472, "slab_gap_eV": 3.955, "highest_filled_state_shares": {"O": 0.93, "Si": 0.0, "Hf": 0.07, "Gd": 0.0, "Zr": 0.0}, "lowest_empty_state_shares": {"O": 0.15, "Si": 0.0, "Hf": 0.84, "Gd": 0.0, "Zr": 0.01}, "threshold_shift_V": -0.203, "largest_force_left_eV_per_angstrom": 0.062, "dopants": {"Gd": {"effective_coordination_number": 5.22, "oxygen_bond_angstrom": 2.262, "share_of_its_oxygens_on_Si": 0.18, "share_of_its_oxygens_on_Hf": 0.64}, "Zr": {"effective_coordination_number": 5.13, "oxygen_bond_angstrom": 2.071, "share_of_its_oxygens_on_Si": 0.19, "share_of_its_oxygens_on_Hf": 0.65}}, "Si_O_Si_bridges": 44, "oxygens_on_one_Si": 8, "O_O_bonds": 0}, "structure_from_the_learned_potentials": {"cell_angstrom": [10.5, 10.5, 30.0], "elements": "O O O Si O O O Si Si Si O O O O Si O O O O O O O O O O Si Si O O O Si Si O Si O O Si O O O Si Si Si O Si O O Si O O O O O O O O Si O Si O O Si Si O Si O Si Si O Si O O O Hf O O Hf O O Hf O O O Hf O O Hf Hf Hf O O Hf Hf O O O Hf Hf O O O O O O O Hf O Hf Hf Hf O O O O O O O Hf O O Hf O O Hf O Hf O O O Hf Hf O Hf O O O O O O O O Hf Hf O Gd Zr O O O O Gd O O O O Zr O O O Zr O O O O Zr Zr Zr", "tags": "10011101101011011000001010011010111000100000101001110010001011000011011122122111111212222111221121222212211112121222111122112111111121211222212111111111111111111111111", "positions_angstrom": [[6.968, 7.845, 18.469], [8.244, 7.063, 5.463], [1.873, 1.411, 7.282], [1.361, 0.955, 13.32], [3.594, 8.241, 11.7], [2.549, 6.232, 10.379], [1.326, 9.439, 7.551], [6.273, 5.259, 10.613], [9.998, 2.778, 9.851], [7.905, 9.722, 8.759], [7.7, 0.782, 12.511], [9.821, 8.393, 6.741], [6.81, 0.62, 15.188], [1.823, 2.92, 16.439], [4.308, 3.884, 6.672], [2.089, 10.249, 12.503], [3.706, 4.802, 15.015], [9.495, 9.501, 9.088], [7.973, 9.884, 5.548], [5.726, 4.216, 5.948], [7.394, 2.097, 5.815], [3.8, 10.243, 7.777], [3.77, 5.866, 12.73], [7.485, 3.846, 7.865], [7.298, 5.839, 9.518], [7.238, 3.66, 6.252], [0.405, 1.994, 7.032], [0.966, 2.878, 10.442], [5.71, 3.739, 10.348], [1.698, 5.361, 8.018], [6.845, 10.0, 11.783], [2.68, 9.256, 8.399], [3.268, 3.75, 10.906], [2.152, 8.972, 11.542], [9.117, 1.757, 10.708], [7.784, 0.582, 7.878], [1.443, 4.853, 6.488], [3.001, 4.612, 5.977], [6.463, 3.399, 14.173], [8.394, 4.509, 5.473], [8.338, 4.94, 8.723], [3.43, 1.327, 7.672], [1.965, 6.646, 8.957], [0.536, 7.417, 9.014], [0.67, 6.351, 12.777], [4.382, 4.26, 8.275], [9.31, 4.238, 9.797], [0.031, 8.687, 8.144], [7.431, 8.528, 7.72], [2.174, 9.496, 9.977], [5.42, 0.122, 12.218], [9.026, 9.387, 15.587], [0.649, 3.451, 6.395], [0.347, 5.81, 5.684], [7.104, 9.847, 10.166], [4.195, 2.248, 6.584], [9.213, 5.822, 6.0], [9.158, 5.789, 7.626], [3.188, 6.144, 14.222], [9.852, 1.128, 6.152], [5.132, 6.38, 10.584], [1.816, 3.547, 11.621], [8.248, 0.815, 6.324], [3.086, 7.684, 8.339], [8.273, 8.459, 6.305], [10.147, 2.132, 8.427], [3.776, 6.686, 11.349], [4.257, 3.382, 9.663], [3.798, 1.894, 9.144], [9.082, 1.587, 12.308], [1.016, 7.794, 12.0], [7.057, 5.23, 12.01], [9.185, 1.078, 22.261], [5.261, 9.915, 22.962], [9.407, 2.394, 16.256], [3.987, 2.772, 24.159], [5.46, 6.235, 22.649], [9.764, 0.61, 18.001], [9.537, 7.983, 21.795], [3.004, 4.199, 20.35], [2.069, 7.73, 18.666], [7.56, 5.673, 19.507], [7.272, 5.883, 14.947], [2.881, 7.798, 23.906], [9.953, 7.723, 18.616], [1.093, 4.448, 22.466], [5.354, 2.702, 22.619], [7.814, 1.035, 23.797], [0.423, 6.444, 22.449], [1.898, 2.44, 12.816], [2.123, 2.503, 20.814], [8.643, 0.892, 19.683], [2.64, 4.451, 23.769], [3.442, 9.753, 24.354], [9.0, 3.855, 21.984], [7.229, 7.034, 21.637], [0.022, 2.646, 22.726], [3.235, 0.975, 20.118], [6.06, 8.184, 23.451], [6.909, 6.023, 24.146], [3.847, 4.355, 22.123], [6.375, 4.421, 22.242], [4.3, 4.368, 18.779], [8.775, 9.556, 23.759], [1.186, 8.393, 22.996], [3.239, 7.718, 16.849], [6.564, 4.293, 17.531], [8.428, 7.529, 19.959], [8.815, 4.174, 19.941], [8.036, 7.657, 23.321], [9.99, 5.87, 20.528], [9.183, 2.705, 24.279], [2.343, 9.685, 20.331], [1.51, 2.781, 24.331], [1.611, 6.206, 24.21], [1.165, 0.789, 22.791], [7.403, 2.66, 19.684], [0.732, 6.132, 18.823], [9.852, 4.567, 18.204], [3.696, 7.5, 14.911], [10.272, 9.885, 22.198], [3.914, 7.825, 22.248], [10.22, 10.18, 20.302], [5.649, 2.631, 18.556], [6.198, 0.092, 24.537], [5.797, 6.128, 18.662], [7.7, 9.589, 20.167], [4.73, 2.566, 20.414], [9.998, 2.474, 19.803], [3.424, 7.941, 20.237], [3.032, 4.389, 17.032], [2.578, 9.606, 16.776], [7.947, 4.349, 23.644], [4.524, 8.144, 18.452], [6.478, 0.974, 22.232], [2.064, 6.216, 20.653], [1.939, 1.204, 18.377], [6.708, 2.788, 24.127], [9.339, 6.081, 23.657], [3.864, 0.976, 22.283], [4.066, 6.063, 24.168], [2.871, 1.09, 16.27], [2.74, 1.171, 23.93], [1.753, 4.25, 18.705], [8.264, 7.926, 14.285], [0.221, 2.666, 17.771], [1.569, 6.286, 14.12], [10.298, 0.736, 12.898], [4.864, 6.36, 20.432], [1.028, 4.921, 12.043], [0.909, 9.641, 18.509], [4.558, 2.908, 16.697], [9.594, 6.303, 13.271], [4.956, 9.585, 20.688], [4.61, 0.783, 18.518], [8.457, 0.627, 16.306], [1.946, 6.109, 16.881], [7.321, 8.699, 12.593], [7.174, 0.672, 18.073], [5.736, 1.384, 13.807], [1.458, 0.797, 14.904], [4.736, 6.069, 16.903], [4.097, 1.077, 14.733], [9.067, 3.026, 13.017], [6.0, 9.627, 18.978], [5.788, 4.591, 15.729], [8.084, 4.658, 13.494]]}, "structure_after_r2SCAN": {"cell_angstrom": [10.5, 10.5, 30.0], "elements": "O O O Si O O O Si Si Si O O O O Si O O O O O O O O O O Si Si O O O Si Si O Si O O Si O O O Si Si Si O Si O O Si O O O O O O O O Si O Si O O Si Si O Si O Si Si O Si O O O Hf O O Hf O O Hf O O O Hf O O Hf Hf Hf O O Hf Hf O O O Hf Hf O O O O O O O Hf O Hf Hf Hf O O O O O O O Hf O O Hf O O Hf O Hf O O O Hf Hf O Hf O O O O O O O O Hf Hf O Gd Zr O O O O Gd O O O O Zr O O O Zr O O O O Zr Zr Zr", "tags": "10011101101011011000001010011010111000100000101001110010001011000011011122122111111212222111221121222212211112121222111122112111111121211222212111111111111111111111111", "positions_angstrom": [[7.138, 7.963, 18.531], [8.244, 7.063, 5.463], [1.873, 1.411, 7.282], [1.463, 0.993, 13.353], [3.672, 8.276, 11.653], [2.565, 6.247, 10.38], [1.326, 9.439, 7.551], [6.302, 5.247, 10.622], [10.048, 2.791, 9.852], [7.905, 9.722, 8.759], [7.806, 0.791, 12.525], [9.821, 8.393, 6.741], [6.999, 0.614, 15.221], [1.982, 3.052, 16.461], [4.308, 3.884, 6.672], [2.165, 10.282, 12.52], [3.852, 4.904, 15.065], [9.495, 9.501, 9.088], [7.973, 9.884, 5.548], [5.726, 4.216, 5.948], [7.394, 2.097, 5.815], [3.8, 10.243, 7.777], [3.809, 5.929, 12.747], [7.485, 3.846, 7.865], [7.314, 5.85, 9.522], [7.238, 3.66, 6.252], [0.405, 1.994, 7.032], [1.024, 2.976, 10.408], [5.758, 3.722, 10.327], [1.698, 5.361, 8.018], [6.92, 10.02, 11.809], [2.68, 9.256, 8.399], [3.332, 3.776, 10.917], [2.224, 9.007, 11.552], [9.256, 1.729, 10.744], [7.784, 0.582, 7.878], [1.443, 4.853, 6.488], [3.001, 4.612, 5.977], [6.614, 3.449, 14.248], [8.394, 4.509, 5.473], [8.338, 4.94, 8.723], [3.43, 1.327, 7.672], [1.965, 6.646, 8.957], [0.536, 7.417, 9.014], [0.762, 6.383, 12.82], [4.382, 4.26, 8.275], [9.304, 4.224, 9.795], [0.031, 8.687, 8.144], [7.431, 8.528, 7.72], [2.191, 9.514, 9.981], [5.516, 0.171, 12.276], [9.249, 9.473, 15.685], [0.649, 3.451, 6.395], [0.347, 5.81, 5.684], [7.135, 9.855, 10.185], [4.195, 2.248, 6.584], [9.213, 5.822, 6.0], [9.158, 5.789, 7.626], [3.281, 6.218, 14.257], [9.852, 1.128, 6.152], [5.15, 6.352, 10.579], [1.874, 3.586, 11.621], [8.248, 0.815, 6.324], [3.086, 7.684, 8.339], [8.273, 8.459, 6.305], [10.147, 2.132, 8.427], [3.805, 6.706, 11.338], [4.291, 3.378, 9.662], [3.798, 1.894, 9.144], [9.185, 1.604, 12.343], [1.112, 7.821, 12.04], [7.086, 5.222, 12.021], [9.327, 1.229, 22.281], [5.404, 10.065, 22.982], [9.581, 2.514, 16.279], [4.13, 2.923, 24.18], [5.603, 6.386, 22.669], [9.936, 0.773, 18.043], [9.684, 8.134, 21.817], [3.158, 4.347, 20.38], [2.266, 7.836, 18.686], [7.709, 5.797, 19.563], [7.397, 5.952, 14.957], [3.023, 7.948, 23.926], [10.134, 7.842, 18.699], [1.235, 4.599, 22.487], [5.497, 2.853, 22.639], [7.957, 1.186, 23.818], [0.566, 6.595, 22.469], [1.952, 2.466, 12.798], [2.287, 2.65, 20.853], [8.818, 1.045, 19.72], [2.783, 4.602, 23.789], [3.584, 9.903, 24.375], [9.143, 3.998, 22.016], [7.379, 7.182, 21.664], [0.165, 2.797, 22.746], [3.389, 1.131, 20.15], [6.202, 8.334, 23.471], [7.052, 6.173, 24.167], [3.989, 4.506, 22.144], [6.518, 4.571, 22.262], [4.463, 4.536, 18.82], [8.917, 9.707, 23.78], [1.329, 8.544, 23.017], [3.425, 7.835, 16.884], [6.73, 4.418, 17.58], [8.584, 7.648, 20.005], [8.976, 4.317, 19.979], [8.178, 7.808, 23.341], [10.146, 5.996, 20.569], [9.326, 2.856, 24.299], [2.536, 9.828, 20.332], [1.652, 2.932, 24.352], [1.754, 6.357, 24.23], [1.307, 0.94, 22.811], [7.57, 2.8, 19.73], [0.903, 6.264, 18.87], [10.018, 4.716, 18.245], [3.785, 7.587, 14.929], [10.414, 10.036, 22.218], [4.057, 7.976, 22.268], [10.401, 10.355, 20.336], [5.818, 2.77, 18.613], [6.341, 0.243, 24.557], [5.965, 6.25, 18.699], [7.892, 9.736, 20.19], [4.872, 2.727, 20.441], [10.154, 2.632, 19.845], [3.603, 8.083, 20.257], [3.187, 4.5, 17.078], [2.802, 9.738, 16.813], [8.089, 4.499, 23.665], [4.703, 8.3, 18.475], [6.62, 1.124, 22.253], [2.217, 6.362, 20.683], [2.128, 1.365, 18.404], [6.851, 2.938, 24.148], [9.482, 6.232, 23.677], [4.007, 1.126, 22.304], [4.208, 6.214, 24.188], [3.027, 1.218, 16.302], [2.882, 1.322, 23.95], [1.914, 4.376, 18.742], [8.403, 8.018, 14.352], [0.387, 2.818, 17.806], [1.656, 6.318, 14.171], [10.382, 0.771, 13.002], [5.025, 6.515, 20.455], [1.107, 4.952, 12.088], [1.081, 9.767, 18.524], [4.706, 3.037, 16.777], [9.682, 6.351, 13.289], [5.141, 9.701, 20.739], [4.798, 0.927, 18.593], [8.652, 0.732, 16.346], [2.136, 6.226, 16.927], [7.406, 8.727, 12.63], [7.352, 0.824, 18.11], [5.921, 1.424, 13.858], [1.633, 0.876, 14.937], [4.932, 6.225, 16.92], [4.285, 1.211, 14.814], [9.144, 3.068, 13.002], [6.177, 9.767, 19.026], [5.937, 4.691, 15.774], [8.186, 4.715, 13.486]]}, "run_times": ["melt and quench of 2 cells with the learned potential PET-MAD, 64 runs (167 atoms): 2,199 to 8,080 s each on 4 vCPUs (AMD EPYC, Intel Xeon).", "r²SCAN relaxation in VASP, 128 runs (167 atoms): 835 to 5,429 s each on 16 vCPUs (AMD EPYC, Intel Xeon).", "HSE06 single point in VASP, 4 runs (167 atoms): 1,705 to 3,071 s each on 16 vCPUs (AMD EPYC, Intel Xeon)."]}